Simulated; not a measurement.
{"formula": "Mn2NbGa", "space_group": "P4/mmm", "property": "orbital make-up of the electronic states", "method": {"name": "r²SCAN, with Löwdin's projections of the states", "program": "our DFT code", "known_error": "In our tests on 61 crystals, our DFT code and VASP agreed within 0.05 eV on a centre and 1 point on a share nine times in ten, but another choice of orbitals often changes a share by 10 to 60% of itself, and typically moves a centre by 0.1 eV, or by 0.3 for an early metal's d and 0.7 for a metal's p."}, "notes": ["Our DFT code projects the states on free atoms' orbitals, made orthogonal by Löwdin's method, and our own script averages over energy, so counts and shares are approximate.", "A shell's centre is the mean energy of the middle 80% of its filled states, over all its element's atoms, and its marks are the means around their 10% and 90% points. Its count includes its share of the bonds, so a formally empty shell has one too.", "Energies are from the Fermi level, and states are counted down to −12 eV, or −17 for Nb 4d, Ga 4s and Ga 4p. A shell may have gaps between its marks, so its centre is a mean and needn't be a level. Weight in a distant band can pull a mark far out, and the centre too.", "Densities of states are of both spins, and are converged to about 5%, except beside narrow peaks and in dips. Those at the Fermi level are averaged over about 0.1 eV, so beside a steep edge they take in its tail.", "The rest of the states lies in shells that aren't named, such as most elements' outer s, or in no orbital, as between the atoms. Most metals' empty p shells aren't projected on, so their neighbours' counts and shares take in part of that weight.", "The remaining notes are on the crystal's structure and ground state.", "r²SCAN can give a metal moments that are too large, or that the real one lacks, and can choose the wrong order.", "r²SCAN's large moments on Mn made several metals' volumes over 5% too large in our tests."], "caution": "The crystal's structure or ground state is in some doubt; see the notes after the results.", "values": {"filled_shells": {"Mn 3d": {"electrons_per_atom": 5.7, "centre_eV": -2.62, "lower_mark_eV": -4.1, "upper_mark_eV": -0.8}, "Nb 4d": {"electrons_per_atom": 4.4, "centre_eV": -2.51, "lower_mark_eV": -4.8, "upper_mark_eV": -0.7}, "Ga 4s": {"electrons_per_atom": 1.2, "centre_eV": -7.29, "lower_mark_eV": -8.9, "upper_mark_eV": -3.1}, "Ga 4p": {"electrons_per_atom": 2.7, "centre_eV": -3.21, "lower_mark_eV": -5.9, "upper_mark_eV": -0.8}}, "states_at_the_fermi_level_per_eV_per_atom": 0.61, "mean_states_per_eV_per_atom_in_ranges_from_the_fermi_level": {"−1.5 to 0 eV": 0.67, "−0.3 to 0 eV": 0.66, "0 to 0.3 eV": 0.6, "0 to 1.5 eV": 0.78}, "shares_at_the_fermi_level_percent": {"Mn 3d": 52, "Nb 4d": 23, "Ga 4p": 7, "Ga 4s": 2, "the rest": 15}, "states_at_the_fermi_level_per_eV_per_atom_of_its_element": {"Mn 3d": 0.64, "Nb 4d": 0.57, "Ga 4s": 0.06, "Ga 4p": 0.18}}, "structure": {"cell": {"a": 4.224, "c": 3.324}, "sites": [["Mn", "2e", 0, 0.5, 0.5], ["Nb", "1a", 0, 0, 0], ["Ga", "1c", 0.5, 0.5, 0]], "relaxed_in": "r²SCAN", "starting_structure": "a calculated one from the Alexandria database"}, "ground_state": {"method": "r²SCAN", "program": "our DFT code", "energy_above_hull_meV_per_atom": 111, "magnetic_order": "ferrimagnetic"}, "notes_on_the_results": {"notes": ["Within 1.5 eV of the Fermi level the density of states, per eV and atom and averaged over about 0.1 eV, is highest (1.03) at +0.80 eV. Within 1.5 eV of the Fermi level it is lowest (0.52) at +0.35 eV.", "The remaining notes are on the crystal's structure and ground state.", "Another structure of this formula, one from the Materials Project in space group Fm-3m, lies 60 meV per atom below the crystal."]}, "run_times": {"this_property": ["Our DFT code, r²SCAN single point with density of states (4 atoms, 891 k-points, 5,120-point k-mesh for the density of states, spin-polarised): 46 s on 4 vCPUs (AMD EPYC)."]}}